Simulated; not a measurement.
{"property": "capture of carriers at a defect's level", "host": "monoclinic HfO₂", "formula": "HfO2", "space_group": "P2_1/c", "defect": "an interstitial Co", "symbol": "Co_i", "level": "(-1/-2)", "series": ["Capture at the levels of Co_i in monoclinic HfO₂", "Capture at the (-1/-2) level of Co_i in monoclinic HfO₂, alone and with a neighbouring defect", "Capture at the (-1/-2) level of interstitials in monoclinic HfO₂", "Capture at the (-1/-2) level of interstitial Co, in several hosts"], "method": "Every value is calculated by DFT, and not measured, in our plane-wave PAW DFT code. Each is under its method's name: the screened hybrid HSE06; DD-r²SCAN, which is r²SCAN with a share of 1/ε∞ = 0.22 of unscreened exact exchange; the middle-range hybrid HISS; or plain r²SCAN, whose gap is too narrow. The cell has 144 sites, on r²SCAN's lattice, with one mean-value k-point and smooth cutoffs centred on 510 eV (HSE06 and HISS) and 540 eV (DD-r²SCAN and r²SCAN). Each charge's start came from a search of many sites, shapes and spins in r²SCAN and HSE06. HSE06 relaxed those starts. To find two states that a downhill path joins, one charge's structure is then given the other charge and relaxed. Each method relaxed both states at those spins, and followed each along the line through the minima, with closed shells kept unpolarised. Lower electronic states were searched for at both minima's structures, and not at the other points. The points take a looser SCF tolerance than the default, which moved a test's energy by under 0.2 meV. Where the carrier leaves its orbital on the defect, the difference of the two curves is extended as a straight line. Levels have Kumagai and Oba's correction (Phys. Rev. B 89, 195205), and count from that method's own band edges. The ions beyond the cell are added, as a second vibration that a point charge displaces, to the relaxation energies, Huang–Rhys factors, light, barriers and cross-sections. Cross-sections follow Alkauskas, Yan and Van de Walle (Phys. Rev. B 90, 075202), on each method's anharmonic curves. All take HSE06's electron–phonon coupling with the bands within 26 meV of the edge, uncorrected for the cell's charge, and a point charge's Sommerfeld factor at HSE06's harmonic mean mass. That analysis is by our own code. There is no spin–orbit coupling, dispersion term, vibrational entropy or narrowing of the gap by vibrations.", "lab_check": {"result": "This kind missed most of the marks that were set before it was compared with measurements. Only its levels passed. The figures are HSE06's, mostly for Si, Ge and GaN, and no gate oxide or silicon nitride was checked.", "levels": "Passed in HSE06 and DD-r²SCAN, and missed in the other two. 55 of 57 were found, and missed by 0.13 eV on average (10% of the gap), and by up to 0.67. DD-r²SCAN's missed by 0.13, HISS's by 0.18 and r²SCAN's by 0.28. Differences within a host missed by 0.14 eV, which is 90% of their mean size, though those over 0.2 eV had the right sign in 93% of pairs. The only three in oxides (Ga₂O₃ and ZnO) were all about 0.4 eV too shallow (34 to 71% of their depth). HSE06's gaps of GaN and AlN are 8% too narrow, and the other hybrids' 5 to 16% too wide. Oxides' gaps may be further off.", "relaxation_energies": "Missed. 20 were too large by 0.17 eV on average (53% of the measured mean), as an offset and not a factor, and the other hybrids' were larger still. In GaN about 0.07 eV of that comes from how the measured ones are defined. Changes within a host were good to 28%, and those over 0.1 eV had the right sign in 96% of pairs. Ten phonon energies were 37% too low, largely as they leave out the ions beyond the cell.", "light": "Missed. All 16 energies were too low, by 0.45 eV on average (17%; DD-r²SCAN's missed by 12% and HISS's by 11%) and by up to 1.3 in ZnO, though changes over 0.2 eV within a host all had the right sign. Ten widths in GaN were within 11% on average, but their order was unreliable.", "cross_sections": "Missed badly. 30 of 44 got a value. The 16 that release under three times their relaxation energy were off by a median factor of 10, and by up to 10⁵. The other 14 were off by a median factor of about 6,000, and by up to 10¹⁰ or more, nearly all too low, as were all 7 at attractive centres.", "barriers": "Missed. The cross-sections' own had a value for only 11, which missed by 0.02 eV on average, or as much as their size. Of the 16 classical barriers on the curves, 8 were under 0.1 eV, and the rest were 0.12 to 2.3 eV. So a high barrier or a small cross-section here doesn't show that the real capture is slow."}, "known_error": "A random sample, of 69 levels of 25 defects, was repeated in HSE06 in a cell about twice as large, at one k-point. In gaps over 2 eV the levels moved by 0.3% of the gap on average, the relaxation energies by 1.5% of their mean and the barriers by 5% of theirs. In narrower gaps those were 1.3%, 7% and 27%, the last mostly in a few cases. Cross-sections typically moved under twofold, but at worst by over 10⁵ (in Ge). By the later, fuller set of those repeats, about one in nine distances between the minima, and one in seven Huang–Rhys factors, moved by 10% or more. Searching 26 crossings in all coordinates changed their barriers by about 20% of their mean, and lowered 5 by over 0.1 eV. In a small cell, VASP's HSE06 repeated 172 sums of the two relaxation energies to 0.3% of their mean in the wider gaps, and to 0.5% in the narrower. In one more it ended in another electronic state, and was 55% higher. A barrier that rests on an extended curve is rough. Searching 47 defects again, with three times the random moves, found a state that was over 0.1 eV lower at 5 of their 154 stable charges (3%), all in oxides.", "definitions": "Q is the mass-weighted distance along the straight line from the higher charge's minimum (x = 0) to the lower's (x = 1). A charge's relaxation energy is its energy at the other's structure above its own minimum. Its phonon energy is from the cell's curvature along Q about that minimum, and its Huang–Rhys factor counts the phonons in its relaxation. A barrier on the curves is the least classical energy at which the two states meet, with the carrier at its band's edge. Tunnelling or a crossing off the line can make a real activation energy far lower, and a repulsive centre's field adds to it. Marcus's is (released − λ)²/4λ, for the mean relaxation energy λ, where the two are within twofold. A capture is inverted if it releases more than the final charge's relaxation energy. Light's energies are vertical ones, between the level and that band's edge. They're given where they lie in the gap and both charges keep the carrier on the defect, and don't show that it glows. A width is at half height, for a Gaussian. It takes one vibration along the line for all those in the cell, and so is narrower than they would give wherever soft and stiff ones both take part. A cross-section is for direct capture by many phonons alone, into one final structure, and is the coefficient over √(3kT/m), with the density-of-states mass. It leaves out capture through excited or hydrogen-like states, other vibrations, Auger capture and light, so a real one can be far larger. The carrier is taken to be in its band, though many oxides trap holes by themselves. A host's atom between the sites, with an empty site beside it, has sometimes just swung aside by about 1 Å, with its bonds whole. A small v is a vacancy.", "notes_with_values_in_HSE06_unless_they_name_another_method": ["In this host HSE06 traps a hole with no defect, about 0.11 eV from its band's edge. So a defect binds one only by as much as its level is deeper than that.", "Some of these results are doubtful; see the notes after them."], "band_gap_eV": {"HSE06": 5.72, "DD-r²SCAN": 6.58, "HISS": 6.58, "r²SCAN": 4.59}, "level_above_valence_band_eV": {"HSE06": 5.62, "DD-r²SCAN": 6.01, "HISS": 6.28, "r²SCAN": 5.02}, "distance_between_the_minima_u½Å": {"HSE06": 7.09, "DD-r²SCAN": 6.8, "HISS": 7.26, "r²SCAN": 6.94}, "longest_move_of_an_atom_Å": {"HSE06": 0.9, "DD-r²SCAN": 0.84, "HISS": 0.92, "r²SCAN": 0.88}, "part_of_each_relaxation_energy_from_ions_beyond_the_cell_eV": 0.28, "states": [{"charge": -1, "net_spin_μB": 0, "structure_in_HSE06": "One Co lies between the sites, with 4 O at 1.88 to 2.29 Å and 5 Hf at 2.55 to 2.66 Å.", "relaxation_energy_eV": {"HSE06": 3.23, "DD-r²SCAN": 2.03, "HISS": 3.08, "r²SCAN": 3.27}, "phonon_energy_meV": {"HSE06": 40, "DD-r²SCAN": 35, "HISS": 39, "r²SCAN": 40}, "Huang_Rhys_factor": {"HSE06": 78.0, "DD-r²SCAN": 54.0, "HISS": 74.0, "r²SCAN": 79.0}}, {"charge": -2, "net_spin_μB": 1, "structure_in_HSE06": "One O lies between the sites, with 4 Hf at 2.08 to 2.56 Å and 3 O at 2.36 to 2.56 Å. One Co lies between the sites, with 3 O at 1.94 to 2.13 Å and 6 Hf at 2.49 to 2.82 Å. A 3-fold site of O is empty, 1.06 Å from the O and 1.79 Å from the Co. Those two atoms are 2.85 Å apart.", "relaxation_is_a_rough_one_from_an_extended_curve_in": "HSE06, DD-r²SCAN, HISS and r²SCAN", "relaxation_energy_eV": {"HSE06": 2.45, "DD-r²SCAN": 1.27, "HISS": 1.14, "r²SCAN": 1.73}, "phonon_energy_meV": {"HSE06": 26, "DD-r²SCAN": 25, "HISS": 26, "r²SCAN": 26}, "Huang_Rhys_factor": {"HSE06": 87.0, "DD-r²SCAN": 43.0, "HISS": 36.0, "r²SCAN": 59.0}}], "electron_capture": {"reaction": "Co_i(-1) + e⁻ → Co_i(-2)", "centre": "repulsive", "energy_released_eV": {"HSE06": 0.1, "DD-r²SCAN": 0.57, "HISS": 0.3, "r²SCAN": -0.44}, "barrier_rests_on_an_extended_curve_in": "HSE06, DD-r²SCAN and r²SCAN", "barrier_on_the_curves_eV": {"HSE06": "0.5 to 0.8, by where the extension begins"}, "Marcus's_barrier_eV": {"HSE06": 0.66, "DD-r²SCAN": 0.18, "r²SCAN": 0.86}, "absorbed_light_that_frees_the_carrier_eV": {"HSE06": 3.34, "DD-r²SCAN": 2.6, "HISS": 3.38, "r²SCAN": 2.83}, "no_cross_section": "No usable electron–phonon coupling was obtained."}, "hole_capture": {"reaction": "Co_i(-2) + h⁺ → Co_i(-1)", "centre": "attractive", "energy_released_eV": {"HSE06": 5.62, "DD-r²SCAN": 6.01, "HISS": 6.28, "r²SCAN": 5.02}, "barrier_rests_on_an_extended_curve_in": "DD-r²SCAN", "barrier_on_the_curves_eV": {"HSE06": "not found, as the level stops moving", "DD-r²SCAN": "over 2.5", "HISS": "not found, as the level stops moving", "r²SCAN": "not found, as the level stops moving"}, "Marcus's_barrier_eV": {"HSE06": 0.68, "DD-r²SCAN": "over 2.5", "r²SCAN": 0.64}, "emitted_light_eV": {"HSE06": 2.38, "DD-r²SCAN": 3.98, "HISS": 3.2, "r²SCAN": 1.75}, "its_width_at_0_K_eV": {"DD-r²SCAN": 0.43, "r²SCAN": 0.4}, "no_cross_section": "No usable electron–phonon coupling was obtained."}, "agreement_between_methods": {"the_level_lies": {"in the gap's upper half": "HSE06, DD-r²SCAN and HISS", "outside the gap": "r²SCAN"}, "the_electron's_capture_is": {"not inverted": "HSE06, DD-r²SCAN, HISS and r²SCAN"}, "the_hole's_capture_is": {"inverted": "HSE06, DD-r²SCAN, HISS and r²SCAN"}, "range_of_λ_among_the_hybrids_as_percent_of_its_mean": 54}, "atoms_in_HSE06": {"orbital_that_takes_the_carrier": "By Löwdin's projections at x = 0.62 and one k-point, which can make like atoms differ, it has 46% on Co1 (mostly d), 10% on Hf5 (mostly d), 8% on O1 (mostly p), 7% on Hf4 (mostly d) and 5% on Hf1 (mostly d), and 1% on the half of the atoms that is furthest from the defect.", "bonds_and_near_distances_that_change_most_Å_from_-1_to_-2": ["Hf7–O1 3.569 → 2.555", "O1–Co1 1.877 → 2.851", "O6–Hf5 2.276 → 2.441", "O4–Co1 2.293 → 2.133", "O1–Hf4 2.059 → 2.218", "Hf6–O7 2.232 → 2.363"], "columns": "atom | place at x = 0, in Å from the defect's middle | move to x = 1, in Å | moments at x = 0 and 1, in μB | Bader charges likewise", "nearest_atoms": ["Co1 | 0.00 0.00 0.00 | -0.07 0.18 0.04 | 0.00 1.27 | -0.02 -0.35", "O1 | -0.90 -1.30 1.01 | -0.36 -0.67 0.47 | 0.00 -0.01 | -1.33 -1.37", "O2 | 1.42 0.93 -0.93 | 0.09 0.03 -0.07 | 0.00 0.01 | -1.39 -1.40", "O3 | -1.39 1.48 0.02 | -0.05 0.08 0.05 | 0.00 0.01 | -1.35 -1.34", "O4 | 1.05 1.08 1.73 | -0.01 -0.01 -0.09 | 0.00 0.02 | -1.40 -1.40", "Hf1 | 0.79 -0.59 -2.35 | 0.05 -0.02 0.01 | 0.00 -0.01 | 2.61 2.64", "Hf2 | 0.41 2.56 0.27 | 0.00 0.06 -0.03 | 0.00 -0.03 | 2.69 2.65", "Hf3 | 2.54 -0.17 0.67 | 0.00 0.00 -0.03 | 0.00 -0.04 | 2.63 2.66", "Hf4 | -2.55 -0.12 0.68 | 0.09 -0.14 0.05 | 0.00 -0.10 | 2.68 2.50", "Hf5 | 0.46 -2.62 0.14 | -0.18 0.05 0.09 | 0.00 -0.03 | 2.60 2.53", "Hf6 | -0.03 -0.55 2.87 | -0.06 -0.05 -0.11 | 0.00 -0.05 | 2.75 2.64", "O5 | -1.23 -2.04 3.59 | -0.05 0.17 0.26 | 0.00 0.00 | -1.36 -1.33", "O6 | 1.52 -4.29 -0.98 | -0.01 -0.01 0.01 | 0.00 0.00 | -1.40 -1.40", "O7 | 1.09 -1.59 4.49 | 0.04 -0.03 0.01 | 0.00 0.00 | -1.41 -1.41", "Hf7 | -2.93 -3.14 3.29 | 0.14 0.08 -0.08 | 0.00 0.00 | 2.77 2.77"]}, "curves_in_HSE06": {"columns": "x | Q in u½Å | the cell's energy in eV above its own minimum, of Co_i(-1) | of Co_i(-2). Brackets mark a point that the curve leaves out, as one charge's electrons are changing their state there or before it, and a dash one that wasn't obtained.", "points": ["-0.42 | -2.96 | 2.662 | (3.030)", "-0.33 | -2.34 | 1.452 | (1.826)", "-0.23 | -1.66 | 0.643 | (1.024)", "-0.14 | -0.99 | 0.200 | (0.586)", "0.00 | 0.00 | 0.000 | (0.393)", "0.12 | 0.89 | 0.120 | (0.479)", "0.25 | 1.77 | 0.427 | (0.474)", "0.38 | 2.66 | 0.868 | (0.467)", "0.50 | 3.54 | 1.410 | (0.477)", "0.62 | 4.43 | 2.011 | 0.441", "0.75 | 5.31 | 2.500 | 0.224", "0.88 | 6.20 | 2.821 | 0.060", "1.00 | 7.09 | 2.949 | 0.000", "1.19 | 8.46 | 3.253 | 0.163", "1.37 | 9.69 | 3.831 | 0.630", "1.53 | 10.85 | 4.752 | 1.446", "1.68 | 11.92 | 6.079 | 2.672"]}, "host_crystal": {"primitive_cell_Å": ["5.1136 0.0000 -0.0068", "0.0000 5.1816 0.0000", "-0.8647 0.0000 5.2237"], "supercell_matrix": [[-1, 2, -1], [1, 2, 1], [2, -1, -1]], "nearest_image_Å": 12.4, "means_over_directions_in_r²SCAN": {"optical_permittivity": 4.55, "static_permittivity": 17.6, "mean_longitudinal_optical_phonon_meV": 83}, "masses_of_one_band_and_valley_in_HSE06": {"electron": {"density_of_states": 1.6, "harmonic_mean": 1.3}, "hole": {"density_of_states": 3.1, "harmonic_mean": 2.7}}}, "notes_on_the_results": {"notes_with_values_in_HSE06_unless_they_name_another_method": ["At the other charge's structure Co_i(-1) has a lower electronic state than the one whose values are given: by 1.36 eV in HSE06 (net spin 2 μB), 1.32 eV in HISS (net spin 2 μB) and 0.94 eV in r²SCAN (net spin 2 μB).", "Co_i(-2) is never the lowest charge (a negative U), by at least 0.09 eV: -1 and -3 are equal at 5.53 eV from the valence band's edge.", "In HSE06, HISS and r²SCAN the level stops moving along the line before it reaches the valence band. An excited state, which an extended curve may follow, or other motions could still take it there, so this doesn't show that holes are captured slowly.", "In HSE06 and r²SCAN the carrier changes its orbital on the defect between the minima. The curves keep to one orbital, so barriers beyond that change are less sure.", "In HSE06, DD-r²SCAN, HISS and r²SCAN an atom moves by over 0.6 Å, so one straight vibration describes the change only roughly.", "In DD-r²SCAN the curves leave out one or more points at or between the minima, from where the energy or slope breaks from their trend, so barriers beyond that are less sure.", "In r²SCAN the level lies outside the gap, so one of the two charges would give up its carrier to a band."]}, "run_times": ["HSE06 relaxation and search for lower electronic states in our DFT code, 3 runs (145 atoms): 41 to 79 s each on one H200.", "HSE06 in our DFT code: both charges' relaxations, the points of both curves, and the searches for lower electronic states (145 atoms): 415 s on one H200.", "HSE06 relaxation of the perfect supercell, and band edges in the primitive cell, in our DFT code (144 atoms): 19 s on one H200.", "DD-r²SCAN in our DFT code: both charges' relaxations, the points of both curves, and the searches for lower electronic states (145 atoms): 742 s on one H200.", "DD-r²SCAN relaxation of the perfect supercell, and band edges in the primitive cell, in our DFT code (144 atoms): 17 s on one H200.", "HISS in our DFT code: both charges' relaxations, the points of both curves, and the searches for lower electronic states (145 atoms): 576 s on one H200.", "HISS relaxation of the perfect supercell, and band edges in the primitive cell, in our DFT code (144 atoms): 49 s on one H200.", "r²SCAN in our DFT code: both charges' relaxations, the points of both curves, and the searches for lower electronic states (145 atoms): 1,349 s on 32 vCPUs (AMD EPYC).", "r²SCAN relaxation of the perfect supercell, and band edges in the primitive cell, in our DFT code (144 atoms): 20 s on 32 vCPUs (AMD EPYC)."]}